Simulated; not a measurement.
{"material": "amorphous Ti₃₉Hf₃₁Zr₁₉Nb₁₁ oxide", "nominal_atomic_percent": {"Hf": 10.15, "Nb": 3.6, "O": 67.27, "Ti": 12.77, "Zr": 6.22}, "how_its_cells_were_made": "The learned potential PET-MAD-S 1.6 cooled 6 melts of about 100 atoms (starting temperature 3500 to 4400 K) at 78 to 97 K/ps, with its pressure corrected to DFT's, to 45% of their starting temperature, and then to 300 K in a few ps. VASP, in r²SCAN+rVV10 without spin, then relaxed each glass's atoms and volume at 0 K. Springs kept the hot anions from pairing. So fast a quench leaves more disorder than a real glass has, and the composition may really crystallise or unmix.", "cell": "Number 3 of 6. One cell's values scatter about the glass's.", "atoms_in_the_cell": {"Hf": 10, "Nb": 4, "O": 66, "Ti": 12, "Zr": 6}, "structure": {"method": "A learned potential's quench, last relaxed in r²SCAN+rVV10 by our DFT code.", "cubic_cell_side_angstrom": 10.443, "positions_angstrom": {"Hf": [[9.02, 2.22, 8.43], [0.5, 0.73, 1.19], [2.14, 9.66, 4.5], [9.69, 4.83, 5.67], [10.19, 8.08, 6.65], [3.32, 2.93, 1.23], [8.46, 9.78, 9.79], [7.1, 7.06, 5.82], [0.45, 3.29, 3.17], [8.66, 5.89, 2.64]], "Nb": [[6.69, 10.12, 7.02], [4.63, 4.36, 5.42], [4.97, 1.32, 4.4], [0.37, 7.48, 9.88]], "O": [[7.0, 1.7, 10.12], [5.37, 6.06, 5.03], [9.43, 3.92, 7.39], [1.32, 1.02, 4.89], [4.42, 1.78, 2.58], [8.81, 6.36, 6.92], [2.14, 8.11, 0.34], [8.3, 8.74, 6.18], [3.43, 3.57, 9.59], [0.13, 5.43, 3.74], [0.96, 3.59, 5.19], [3.04, 5.17, 4.55], [7.14, 2.19, 2.15], [8.9, 3.69, 9.91], [10.14, 9.06, 0.63], [4.56, 4.08, 7.28], [6.38, 8.22, 4.15], [5.68, 8.48, 6.71], [8.31, 0.4, 7.89], [1.81, 3.98, 7.64], [0.5, 1.75, 7.66], [0.6, 8.21, 4.49], [3.94, 0.19, 5.37], [9.6, 0.99, 10.07], [7.47, 9.78, 1.12], [4.67, 6.9, 2.28], [9.53, 4.17, 1.75], [1.78, 2.0, 2.19], [1.78, 5.68, 9.94], [9.76, 1.7, 2.47], [0.72, 6.3, 6.12], [4.31, 4.59, 1.59], [1.72, 4.46, 1.74], [4.67, 9.5, 0.7], [9.08, 3.19, 4.44], [9.79, 5.89, 9.45], [0.92, 2.97, 10.26], [0.03, 6.6, 1.25], [1.47, 9.32, 6.54], [6.19, 0.16, 3.2], [6.75, 9.11, 8.89], [8.11, 5.76, 4.57], [6.26, 4.17, 10.13], [9.12, 7.86, 3.02], [3.67, 6.54, 7.64], [7.02, 6.56, 9.88], [3.78, 9.22, 3.33], [6.76, 0.85, 5.45], [6.4, 6.07, 7.48], [9.56, 8.45, 8.68], [7.09, 4.74, 1.93], [4.47, 6.48, 10.21], [5.89, 3.14, 4.72], [3.09, 7.78, 5.29], [3.8, 8.99, 8.56], [2.04, 7.14, 2.83], [1.2, 9.82, 2.57], [3.5, 2.69, 5.03], [2.02, 0.56, 10.12], [4.47, 1.66, 0.04], [8.69, 10.14, 3.69], [3.09, 1.73, 7.57], [7.19, 7.15, 1.88], [1.34, 7.58, 8.21], [7.18, 3.21, 7.94], [5.56, 0.85, 7.84]], "Ti": [[1.88, 2.09, 8.79], [2.83, 8.15, 7.2], [5.98, 5.98, 1.01], [0.39, 8.15, 2.49], [0.22, 4.59, 0.25], [7.55, 3.32, 0.74], [1.68, 6.34, 4.53], [1.9, 2.25, 6.02], [7.54, 9.02, 2.87], [2.93, 4.98, 8.48], [4.58, 7.75, 3.88], [3.21, 9.53, 10.22]], "Zr": [[7.94, 5.15, 8.51], [5.84, 0.71, 1.21], [2.95, 6.14, 1.27], [5.52, 7.45, 8.71], [5.36, 2.65, 8.8], [8.07, 1.56, 3.8]]}}, "density": {"method": "The volume that VASP's r²SCAN+rVV10 gave after the learned potential's quench.", "known_error": "It was 4% from the measured density (root mean square) in 45 oxide glasses and dense films.", "g_per_cm3": 6.32}, "thermal_conductivity": {"method": "Calculated by the harmonic theory of Allen and Feldman, in r²SCAN+rVV10 without spin, by our plane-wave PAW DFT code. That relaxed the cell's atoms again at its volume, to 0.003 eV/Å, and found its force constants by perturbation theory, at 500 eV and Γ. They were interpolated to 4×4×4 wavevectors, with the long-ranged forces of the Born charges. A mode's diffusivity sums its couplings to the others by the heat flux, and we gave that sum's delta function a Gaussian's standard deviation of 1.2 meV, which is four spacings of the lower half of the modes. The modes have Bose–Einstein statistics, and the structure is frozen at every temperature. Anharmonicity, the long free paths of sound waves, any electrons' heat and a film's interfaces are left out.", "known_error": "It usually reads low, and it failed its check on films. For about 55 bulk oxide glasses at room temperature, it gave a median 0.8 of the measured value, and 0.65 to 1.1 for eight in ten. About a quarter of those were measured as diffusivities, which we multiplied by our own heat capacities. For 19 oxide and nitride films the median was 0.8 too, but that range was 0.5 to 1.6, and it predicted the changes between one laboratory's films no better than assuming none. In–Zn and In–Ga–Zn oxides read 0.45 to 0.75, and no oxide of Hf or Zr could be checked. Other temperatures are nearly unchecked, and the cold values can be much lower still, as Si₃N₄'s was at 100 K.", "at_300_k_w_per_m_k": 0.982, "along_x_y_and_z_at_300_k_w_per_m_k": [0.956, 0.99, 1.0], "by_temperature_w_per_m_k": {"100 K": 0.438, "150 K": 0.637, "200 K": 0.79, "250 K": 0.902, "300 K": 0.982, "400 K": 1.08, "500 K": 1.14, "600 K": 1.17}}, "dielectric_response": {"method": "Perturbation theory in r²SCAN+rVV10 by our DFT code, on a shifted 2×2×2 mesh, with the ions' part from the harmonic modes at Γ. One soft mode can dominate that part in a cell.", "known_error": "These weren't themselves checked against measurements. In 356 oxide cells both constants were a median 2% above those of a method in VASP, whose static constant erred by about 25% against measured oxides. That one was 1.6 to 1.8 times too high for five of nine films with much La or Zr, and only 0.4 to 0.6 of the four highest measured constants, those of Nb₂O₅, SrTa₂O₆, LaLuO₃ and a bismuth borate.", "electronic_dielectric_constant": 5.07, "static_dielectric_constant": 22.0, "mean_born_charges_e": {"Hf": 5.21, "Nb": 6.13, "O": -2.53, "Ti": 4.87, "Zr": 5.29}}, "run_times": ["r²SCAN+rVV10 relaxation, perturbation theory with a field and Allen–Feldman sums in our DFT code (98 atoms): 585 s on 16 vCPUs (AMD EPYC)."]}